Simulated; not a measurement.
{"formula": "La2RhGe2", "space_group": "C2/m", "property": "Bader charges", "method": {"name": "r²SCAN, with Bader's analysis of the density", "program": "our DFT code", "known_error": "In our tests on over 100 crystals, our DFT code's and VASP's mean charges of an element differed by 0.01 e in the median, and by about 0.3 e at most, in perchlorates, where our DFT code's match a calculation with all the electrons."}, "notes": ["Sites are numbered by element in the order of the structure's list, and are given only where an element's atoms differ by 0.05 e or more.", "A Bader charge is not an oxidation state: in a salt it's usually smaller, and in an alloy it also counts how the atoms share the space.", "Our own script averages the atoms' charges, and gives any maximum of the density on a bond between two like atoms of a non-metal or metalloid to those atoms.", "Electrons between the atoms, as in an electride, count as an atom's unless the density has a maximum there."], "values": {"mean_charges_e": {"La": 1.41, "Rh": -1.09, "Ge": -0.87}, "charges_of_unlike_sites_e": {"La1": 1.44, "La2": 1.38, "Ge1": -0.53, "Ge2": -1.2}, "mean_basin_volumes_Å3": {"La": 23.6, "Rh": 22.8, "Ge": 24.6}}, "structure": {"cell": {"a": 11.316, "b": 4.382, "c": 10.751, "beta": 116.6}, "sites": [["La", "4i", 0.0088, 0, 0.337], ["La", "4i", 0.1925, 0, 0.1174], ["Rh", "4i", 0.276, 0, 0.6661], ["Ge", "4i", 0.3302, 0, 0.4439], ["Ge", "4i", 0.4912, 0, 0.1176]], "relaxed_in": "r²SCAN", "starting_structure": "a guess, made by putting other elements into another crystal's structure, and relaxing or resizing it with learned potentials"}, "ground_state": {"method": "r²SCAN", "program": "our DFT code", "energy_above_hull_meV_per_atom": 50, "magnetic_order": "none"}, "notes_on_the_results": {"notes": ["The remaining notes are on the crystal's structure and ground state.", "Another structure of this formula, one from Alexandria in space group C2/m too but with its atoms arranged differently, lies 34 meV per atom below the crystal."]}, "run_times": {"this_property": ["Our DFT code, r²SCAN single point with Bader charges (10 atoms, 450 k-points): 21 s on 16 vCPUs (AMD EPYC)."]}}